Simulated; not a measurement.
{"formula": "C13H10N4O", "space_group": "P-1", "property": "effective masses", "method": {"name": "r²SCAN+rVV10 without spin–orbit coupling or phonons, as the bare bands' conductivity masses, averaged over each edge's carriers at 300 K", "program": "The DFT code and BoltzTraP2 26.3.1"}, "notes": ["A carrier's mass is the harmonic mean over directions.", "The distance to the next band is the least at one k-point, among the states within 0.1 eV of the edge.", "A density-of-states mass gives the effective density of states at 300 K, and can lie under the conductivity mass where a band isn't parabolic.", "Values are capped at 50 mₑ. A heavier mass is only rough, and the interpolation's noise can make it far too light.", "Coordinates of k are in the reciprocal axes of the conventional cell.", "The remaining notes are on the crystal's structure and ground state.", "In a crystal of molecules, the gap in r²SCAN+rVV10 was typically 35 to 45% narrower than by G₀W₀ in our tests."], "caution": "Some of these results are doubtful; see the notes after them.", "values": {"electron_mass_mₑ": 2.4, "electron_masses_by_direction_mₑ": {"at 3° from the normal to the bc plane": 1.1, "at 2° from b": 3.4, "normal to the ab plane": "over 50"}, "electron_density_of_states_mass_mₑ": 2.9, "effective_density_of_conduction_states_at_300_K_per_cm3": 1.2e+20, "conduction_bottom_at": "zone-boundary point k = (0.5, 0.5, 0.5)", "distance_to_the_next_conduction_band_eV": 0.13, "hole_mass_mₑ": 16, "hole_masses_by_direction_mₑ": {"at 15° from [1−10]": 6.3, "at 27° from [110]": "over 50", "at 6° from [11−1]": "over 50"}, "hole_density_of_states_mass_mₑ": 12, "effective_density_of_valence_states_at_300_K_per_cm3": 1.1e+21, "valence_top_at": "near k = (0.32, 0.23, −0.25)", "distance_to_the_next_valence_band_eV": 0.05}, "structure": {"cell": {"a": 4.747, "b": 8.028, "c": 14.185, "alpha": 78.48, "beta": 85.68, "gamma": 77.82}, "sites": [["C", "2i", 0.0121, 0.5011, 0.2993], ["C", "2i", 0.024, 0.5987, 0.2046], ["C", "2i", 0.1519, 0.1582, 0.9242], ["C", "2i", 0.2123, 0.449, 0.6373], ["C", "2i", 0.2307, 0.8432, 0.7447], ["C", "2i", 0.2504, 0.2401, 1.0003], ["C", "2i", 0.2593, 0.3663, 0.3032], ["C", "2i", 0.3422, 0.7497, 0.3905], ["C", "2i", 0.3594, 0.706, 0.8119], ["C", "2i", 0.358, 0.8766, 0.652], ["C", "2i", 0.3863, 0.2266, 0.372], ["C", "2i", 0.4239, 0.2094, 0.7695], ["C", "2i", 0.4245, 0.3064, 0.6708], ["H", "2i", 0.0298, 0.9247, 0.7635], ["H", "2i", 0.0744, 0.8515, 0.0649], ["H", "2i", 0.1149, 0.3671, 0.003], ["H", "2i", 0.2232, 0.52, 0.5641], ["H", "2i", 0.2428, 0.1562, 0.0709], ["H", "2i", 0.2821, 0.0294, 0.9233], ["H", "2i", 0.2511, 0.9837, 0.5993], ["H", "2i", 0.2805, 0.2026, 0.4424], ["H", "2i", 0.278, 0.6689, 0.8847], ["H", "2i", 0.4709, 0.2591, 0.9836], ["O", "2i", 0.3796, 0.91, 0.1979], ["N", "2i", 0.1537, 0.7919, 0.4431], ["N", "2i", 0.1806, 0.2586, 0.827], ["N", "2i", 0.2499, 0.5374, 0.1511], ["N", "2i", 0.3918, 0.3956, 0.2128]], "relaxed_in": "r²SCAN+rVV10", "starting_structure": "a measured one from the Crystallography Open Database"}, "ground_state": {"method": "r²SCAN+rVV10", "program": "dft", "energy_above_hull_meV_per_atom": 234, "magnetic_order": "none"}, "notes_on_the_results": {"notes": ["Electrons, whose edge lies at the zone-boundary point k = (0.5, 0.5, 0.5): 1.07 mₑ at 3° from the normal to the bc plane, 3.44 at 2° from b and 65 normal to the ab plane, with a harmonic mean of 2.42. Their density-of-states mass, with all bands and valleys, is 2.90 mₑ. At the edge's own wavevector, the next band lies 0.17 eV higher. Among the states within 0.1 eV of the edge, that vertical distance falls to about 0.13 eV.", "Holes, whose edge lies at a point near k = (0.32, 0.23, −0.25): 6.32 mₑ at 15° from [1−10], 52 at 27° from [110] and 93 at 6° from [11−1], with a harmonic mean of 15.9. Their density-of-states mass, with all bands and valleys, is 12.3 mₑ. At the edge's own wavevector, the next band lies 0.09 eV lower. Among the states within 0.1 eV of the edge, that vertical distance falls to about 0.05 eV.", "The remaining notes are on the crystal's structure and ground state.", "Its volume ends 7% smaller than in the measured structure from which it began. The calculation leaves out thermal and zero-point expansion."], "on_the_method": {"known_error": "We have no test on crystals of molecules or on bands as narrow as its holes', whose masses depend strongly on the functional, and whose real carriers often hop as small polarons."}}, "run_times": {"this_property": ["r²SCAN+rVV10 single point with band energies, 6 runs (56 atoms, 24 k-points): from 6 s (bands at 1 k-point) to 71 s (bands at 320 k-points) on 16 vCPUs, summing to 3.7 min.", "BoltzTraP2, band interpolation and Boltzmann transport (56 atoms, 4 bands, 509 irreducible k-points): 4 s on 4 vCPUs (AMD EPYC).", "Together these used 59 vCPU-minutes."]}}